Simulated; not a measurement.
{"formula": "V4FeRu5", "space_group": "P4/mmm", "property": "optical response and colour of a metal", "method": {"name": "r²SCAN", "program": "dft", "known_error": "In our tests on 21 metals, its reflectance near 633 nm missed the measured one by 4 percentage points in the median, but by 19 to 28 in copper, TiN and AuAl₂, and in an earlier test by 38 in VN."}, "notes": ["The spectrum is that of independent particles, without local fields or spin–orbit coupling. The free electrons' damping isn't calculated, but taken as 0.1 eV. The transitions between bands are smeared by 0.1 eV, and their lifetimes, which would smooth peaks and dips, are left out.", "A reflectance is a flat surface's at normal incidence, and the colour is that of its mirror reflection in daylight. They and ε are means over polarisations. The film is free-standing and has that mean ε, and the sunlight is AM1.5G. The sphere is far smaller than the wavelength, and a value for a range is a mean over photon energy.", "These are the figures of the magnetic order that is given, and can change much with that order. The plasma energy and colour can be far off if the moments are false.", "The lowest plasmon is taken as the first energy at which ε₁ rises through zero with an ε₂ under 2, or under 5 if that zero is sharp. The strongest peak of energy loss can lie far higher. Over 8 eV ε₁ often grazes zero, so the plasmon can be many eV wide, and another zero could have counted. Its energy hasn't been tested against measurement.", "The remaining notes are on the crystal's structure and ground state.", "r²SCAN puts the magnetic metals Cr, Fe and Co too low in energy beside many of their compounds, so one that has been made can seem unstable, most of all where that element is among its competing phases.", "r²SCAN can give a metal moments that are too large, or that the real one lacks, and can choose the wrong order."], "values": {"unscreened_plasma_energy_of_free_electrons_eV": 4.39, "least_unscreened_plasma_energy_over_polarisations_eV": 3.57, "polarisation_of_plasmon_and_onset": "across c", "lowest_plasmon_eV": 10.7, "interband_onset_eV": null, "reflectance_percent": {"450 nm": 64, "550 nm": 60, "633 nm": 59, "650 nm": 59}, "permittivity_at_633_nm": {"ε1": 12, "ε2": 36}, "interband_ε2": {"0.5 eV": 75, "0.75 eV": 38, "1 eV": 26, "1.25 eV": 31, "1.5 eV": 37, "2 eV": 36, "3 eV": 36, "5 eV": 11}, "colour_CIELAB": {"L*": 82, "a*": 1, "b*": -3, "C*": 3}, "sunlight_absorbed_by_an_opaque_piece_percent": 38, "daylight_through_a_10_nm_film_percent": 11, "width_of_hyperbolic_range_eV": 0.0, "absorption_of_a_small_sphere_in_water_um2_per_um3": {"400 to 700 nm": 6.6, "700 to 1350 nm": 3.6}, "mean_interband_ε2_from_800_to_2500_nm": 37}, "structure": {"cell": {"a": 3, "c": 14.861}, "sites": [["V", "2g", 0, 0, 0.1945], ["V", "2g", 0, 0, 0.399], ["Fe", "1a", 0, 0, 0], ["Ru", "1d", 0.5, 0.5, 0.5], ["Ru", "2h", 0.5, 0.5, 0.1022], ["Ru", "2h", 0.5, 0.5, 0.3004]], "relaxed_in": "r²SCAN", "starting_structure": "a calculated one from the Alexandria database"}, "ground_state": {"method": "r²SCAN", "program": "dft", "energy_above_hull_meV_per_atom": 8, "magnetic_order": "ferrimagnetic"}, "notes_on_the_results": {"notes": ["The free electrons' plasma energy is 4.39 eV (4.7 across c and 3.6 along c). The plasmon is given for light polarised across c, where the crystal conducts best. That polarisation's ε₁ first rises through zero at 0.99 eV, but with an ε₂ of 27 that is too damped to count as a plasmon. The lowest zero that is sharp, or has little loss, is the plasmon at 10.70 eV.", "Up to 8 eV, the mean ε₂ of the transitions between bands has a local peak of 40 at 2.7 eV. For light polarised across c, the ε₂ of the transitions between bands is already over 1 at 0.3 eV, the lowest energy that is looked at, so no onset is given. A clear window, in which it stays under 1 just above the plasmon, is looked for only where the plasmon lies under 5 eV.", "Between 0.5 and 5 eV, a small sphere of it in water absorbs with its most prominent peak at 1.01 eV, where its cross-section for each volume is 3.8 μm² per μm³ and ε is 1.5 + 27i for the polarisation that absorbs most. By 5 eV that cross-section has risen further, to 36. The sphere's plasmon needs ε₁ near −3.5 and a small ε₂.", "From 2.74 eV to 2.88 eV, ε₁ is negative for one polarisation and positive for another. But to count as hyperbolic it has to be larger in size than ε₂ in both, and no such range is 0.05 eV wide. Within that stretch it comes nearest at 2.82 eV, where ε is −2.7 + 38i across c and 3.0 + 41i along c."]}, "run_times": {"this_property": ["r²SCAN single point with independent-particle optics (10 atoms, 676 k-points, 338-point k-mesh for the optics, 170 bands, k·p interpolation between the k-points, spin-polarised): 3.8 min on 4 vCPUs (AMD EPYC)."]}}